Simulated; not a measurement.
{"formula": "K2CO3", "space_group": "C2/c", "property": "point defect", "of": {"defect": "O vacancy", "site": ["O", "8f", 0.1719, 0.3959, 0.6872]}, "method": {"name": "r²SCAN supercell at one k-point, searched from several starting structures in PBEsol, corrected for its size, and set against HSE06's band edges", "program": "VASP 6.6.1, with our DFT code for the band edges and the permittivity, and pydefect 0.10.1 for the correction", "known_error": "Seven anion vacancies' levels were 0.6 eV from measured ones on average; formation energies were 0.5 eV off for Schottky and Frenkel pairs, nearly all in halides, and a like calculation of neutral oxygen vacancies was 0.8 eV off."}, "notes": ["The remaining notes are on the crystal's structure and ground state.", "The gap in r²SCAN is typically 20 to 30% too narrow, by our tests."], "caution": "Some of these results are doubtful; see the notes after them.", "values": {"host_band_gap_eV": 5.79, "stable_charges": [2, 1, 0], "further_charges_may_be_stable": true, "transition_levels": [{"charges": "+2/+1", "above_valence_band_eV": 0.99, "below_conduction_band_eV": 4.8}, {"charges": "+1/0", "above_valence_band_eV": 2.28, "below_conduction_band_eV": 3.51}], "formation_energy_with_fermi_level_at_valence_band_top_eV": {"+2": -2.21, "+1": -1.22, "0": 1.06}, "formation_energy_with_fermi_level_in_mid_gap_eV": 1.06, "growth_for_these_energies": {"favours_the_defect": "most", "chemical_potentials_from_elements_at_0_K_eV": {"O": -3.81}, "in_equilibrium_with": ["elemental K", "solid KC₈ from the Materials Project"]}, "opposite_growth": {"chemical_potentials_from_elements_at_0_K_eV": {"O": -1.1}, "in_equilibrium_with": ["O₂ gas at 1000 K and 1 bar"], "adds_to_formation_energy_eV": 2.71}, "unpaired_electrons": {"+2": 0, "+1": 1, "0": 0}, "capture_of_a_carrier": {"charge_before": 1, "captures": "electron", "zero_phonon_line_eV": 3.51, "relaxation_energy_eV": 1.6, "mean_phonon_energy_meV": 102, "huang_rhys_factor": null, "classical_barrier_to_nonradiative_capture_eV": 0.58, "emission_peak_if_radiative_eV": 1.92, "emission_width_at_300_K_eV": 0.97}}, "structure": {"cell": {"a": 5.592, "b": 10.033, "c": 6.752, "beta": 100.83}, "sites": [["K", "4a", 0, 0, 0], ["K", "4e", 0, 0.3344, 0.25], ["C", "4e", 0, 0.6681, 0.25], ["O", "4e", 0, 0.7969, 0.25], ["O", "8f", 0.1719, 0.3959, 0.6872]], "relaxed_in": "r²SCAN", "starting_structure": "a calculated one from the Materials Project"}, "ground_state": {"method": "r²SCAN", "program": "our DFT code", "energy_above_hull_meV_per_atom": 0, "magnetic_order": "none"}, "notes_on_the_results": {"notes": ["Charges from +2 to 0 were calculated, in a supercell of 60 atoms whose images lie 9.5 Å apart. There, at one mean-value k-point, away from Γ, VASP relaxed six defect structures with PBEsol, and then, with r²SCAN, the best at each charge that the defect held. A relaxation stops, often at its first step in the second functional, once it is predicted to gain under 4 meV more in the first or 8 meV in the second, and that gain is counted. One that runs out of steps may have up to 50 meV left. The size correction (after Kumagai and Oba) uses a static permittivity of 5.9 to 7.9 by axis. Of two sites it is on the one that is lowest at a charge of +2, by 0.05 eV in PBEsol. Its other charges were started only there, and on another site its levels may differ.", "Aligned by the mean electrostatic potential, HSE06's valence-band top lies 0.89 eV below r²SCAN's, and its conduction-band bottom 0.31 eV above r²SCAN's, whose gap is 4.60 eV with the supercell's settings. Unless it is said below, a deep level stays put while those edges move, so its depth changes by that edge's shift.", "At a charge of +2, its nearest C (at first 1.29 Å away) moves about 0.15 Å outwards. At a charge of +1, with one unpaired electron and 92% of the atoms' spin on one C and two O, its nearest C (at first 1.29 Å away) moves about 0.1 Å inwards. At a charge of 0, its nearest C (at first 1.29 Å away) moves about 0.2 Å inwards.", "At a charge of +1 the defect can capture an electron from the conduction-band bottom, which frees 3.51 eV. The atoms then move, by 3.7 amu^½ Å in mass-weighted distance, and give 1.60 eV to phonons, so the emission peaks at 1.92 eV. Of that relaxation, 0.57 eV is the correction for the cell's size, mostly for the ions' polarisation beyond it. The motion and its forces are only those within the cell. By the forces that set off that motion, the phonons' mean energy is 102 meV, and so the Huang–Rhys factor is 16. That makes the band 0.95 eV wide at half its height in the cold, and 0.97 eV at 300 K. The two states' parabolas cross 0.58 eV up, which is the classical barrier to capture without light. Any error in HSE06's gap passes into these energies. Stiff modes rule the phonons' mean energy, and far softer ones the atoms' motion, so that Huang–Rhys factor can't be trusted. The electron is taken from its band's edge, though by this method it first traps itself in this crystal, by 1.06 eV, which would lower the zero-phonon line by as much. In our tests in GaN, this method's emission peaks were 0.15 to 0.9 eV too low.", "No run was made at a negative charge, since the search stops where PBEsol shows no level of the defect's own for more electrons, so such a state isn't ruled out.", "O₂ is taken as no richer than at 1000 K and 1 bar, and all else is at 0 K. With the Fermi level less than 1.22 eV above the valence-band top its energy is below zero, so it would form until it had pushed the Fermi level back.", "By this method, the last hole at a charge of +2 is bound hardly more deeply, if at all, than one that traps itself in the perfect crystal, which gains 0.92 eV with its self-interaction avoided. So it may belong or pass to the host, and that charge may not be stable. HSE06 often makes so wide a gap too narrow, by a few tenths of an eV or, in the widest, by over 2 eV, so levels may lie further from one edge or both than is given, and one just inside the true gap may be missed. The edges' error also passes into the formation energies of charged states, and of those with a shallow or localised carrier.", "Another form of this crystal is 2 meV per atom lower, so this one may be unstable to a distortion that this supercell can't hold."]}, "run_times": {"this_property": ["Our DFT code, r²SCAN single point (12 atoms, 48 k-points): 5 s on 4 vCPUs (AMD EPYC).", "Our DFT code, HSE06 single point with band energies (12 atoms, 30 k-points, bands at 1 k-point): 27 s on 16 vCPUs (AMD EPYC).", "Our DFT code, r²SCAN single point with band energies (12 atoms, 108 k-points, bands at 4 k-points): 6 s on 4 vCPUs (AMD EPYC).", "Our DFT code, r²SCAN DFPT Γ-point phonons, permittivity and Born charges with their ground state (12 atoms, 48 k-points, further k-points of its own for the field's response): 20 s on 16 vCPUs (AMD EPYC).", "pydefect, finite-size charge corrections, 8 runs: 2 to 3 s each on 4 vCPUs (AMD EPYC), summing to 20 s.", "Its runs, timed or not, include those on the perfect crystal, and any on an element, but not those behind its hull of competing phases."]}}